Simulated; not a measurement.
{"material": "amorphous SiO₂/largely crystalline HfO₂ with an oxide layer of 75% Lu and 25% Rb", "family": "dipole layers between amorphous silica and largely crystalline hafnia", "design": {"dopant": "Rb", "codopant": "Lu", "share": 75}, "added_cations_1e14_per_cm2": {"Lu": 5.44, "Rb": 1.81}, "method": "Learned potentials made this structure. NEP89 quenched the two films, and PET-MAD relaxed them, and then, with every mass set to 25 u, melted the middle of the stack at 5000 K, held it at 3200 K for 4.5 ps, cooled it to 1400 K in 9 ps and then to 100 K, and relaxed it. r²SCAN at 500 eV (PAW, Γ point, dipole correction) then relaxed it for up to 12 steps, towards 0.12 eV/Å. Atoms tagged 0 stayed where the potentials put them, and those tagged 2 moved as one body. The undoped stacks' and crystalline oxides' values were calculated beforehand in the DFT code, with the same PAW files. A threshold shift is the vacuum step of a blank, which is the same stack with a layer of HfO₂, less this stack's.", "check_against_measurements": "This method missed its check: for six elements, differences between mean shifts were 0.32 V off, where 0.25 was allowed and predicting no change gives 0.44. That supports a large change's direction, and not its size. The other quantities are unchecked. No measured shift was compared for Lu. No measured shift was compared for Rb.", "limits": "There is no silicon channel, gate metal or fixed charge, and the layer was put at the interface by hand. The potentials have no explicit long-range electrostatics. PET-MAD's energies favour large dipoles more than r²SCAN's do, so it probably exaggerates differences between layers. The slab's free faces can set its gap. The melt's height is fixed by an assumed volume for each oxide, which the added thickness mostly repeats.", "note": "This is one small glass. Its step scatters from glass to glass by 0.6 to 1.2 V, depending on the layer, so only the mean of many is a prediction. A state's shares are as the DFT code divides it among the atoms, and another division would give other shares.", "zero_of_the_shifts": "The blank only adds HfO₂ to HfO₂, which should shift nothing, yet its vacuum step lies 0.26 ± 0.05 V from that of the stack with no layer, for an unknown cause. So the zero of these shifts is unsure by about that much, and those from the blank were mostly more negative than the measured ones.", "threshold_shift_of_all_cells_V": {"mean": -0.663, "standard_error": 0.092, "cells": 127, "mean_from_the_stack_with_no_layer": -0.401}, "r2SCAN": {"vacuum_step_hafnia_less_silica_eV": 0.398, "slab_gap_eV": 2.444, "highest_filled_state_shares": {"O": 0.92, "Si": 0.0, "Hf": 0.07, "Lu": 0.01, "Rb": 0.0}, "lowest_empty_state_shares": {"O": 0.6, "Si": 0.39, "Hf": 0.0, "Lu": 0.0, "Rb": 0.01}, "threshold_shift_V": -1.78, "largest_force_left_eV_per_angstrom": 0.084, "dopants": {"Lu": {"effective_coordination_number": 5.17, "oxygen_bond_angstrom": 2.191, "share_of_its_oxygens_on_Si": 0.33, "share_of_its_oxygens_on_Hf": 0.73}, "Rb": {"effective_coordination_number": 4.82, "oxygen_bond_angstrom": 2.877, "share_of_its_oxygens_on_Si": 0.6, "share_of_its_oxygens_on_Hf": 0.5}}, "Si_O_Si_bridges": 42, "oxygens_on_one_Si": 11, "O_O_bonds": 0}, "structure_from_the_learned_potentials": {"cell_angstrom": [10.5, 10.5, 29.0], "elements": "O O O O O O O O Si O Si O O O Si O Si O O Si O Si O O Si Si Si O O O Si O O O Si O Si O O O Si O O O O O O O O Si Si Si Si O Si O O O O Si O O Si O Si O Si O O O Si Si Hf O O Hf Hf O O O O Hf O O O O O Hf O Hf O O O O Hf O O Hf O Hf O Hf O O O O O O Hf O O O O Hf Hf Hf O Hf O O Hf O O O Hf O Hf O O O Hf Hf O O Hf O Hf O O O Hf O Hf O Lu O O O Lu O O Lu O O Lu Lu O Rb O Lu Rb O", "tags": "001010101101101100101000000111100101010101101000101000101111001110101011212122221212212111121121211212122211222212112122112122122122112111121211111111111111111111", "positions_angstrom": [[5.346, 7.885, 5.422], [6.791, 5.822, 5.823], [6.473, 2.291, 9.524], [0.037, 2.566, 6.638], [3.933, 9.214, 18.553], [3.437, 4.273, 8.057], [9.78, 4.445, 12.638], [1.665, 0.792, 5.67], [3.58, 8.566, 11.059], [2.188, 1.871, 12.446], [1.586, 2.216, 6.432], [7.122, 4.85, 9.685], [8.979, 6.768, 11.444], [2.336, 8.826, 7.168], [7.381, 0.918, 9.437], [0.827, 0.874, 10.434], [7.77, 0.373, 6.271], [4.191, 5.452, 5.798], [5.011, 4.008, 11.137], [1.474, 7.513, 7.645], [6.507, 10.412, 10.375], [8.383, 5.905, 6.092], [7.542, 0.557, 7.866], [5.347, 9.317, 7.618], [9.937, 8.491, 5.882], [5.214, 8.133, 8.733], [2.143, 9.734, 5.807], [0.976, 5.851, 11.533], [4.994, 8.73, 11.879], [3.873, 8.574, 9.475], [9.12, 8.24, 12.115], [5.153, 6.782, 7.818], [8.458, 3.424, 7.957], [9.829, 0.801, 12.708], [2.932, 2.97, 8.872], [2.761, 9.93, 11.364], [5.375, 6.476, 6.221], [7.544, 8.717, 12.232], [8.534, 5.994, 7.717], [3.131, 6.978, 11.252], [9.028, 3.075, 6.459], [7.66, 5.292, 14.999], [9.699, 4.824, 9.906], [8.937, 9.77, 5.972], [1.17, 6.358, 14.673], [9.098, 7.178, 5.345], [3.725, 9.862, 5.366], [1.899, 6.135, 6.865], [8.79, 1.094, 10.183], [8.52, 4.809, 8.828], [6.415, 8.976, 11.111], [2.922, 4.879, 6.626], [5.168, 9.394, 5.99], [10.449, 7.977, 7.337], [0.397, 7.85, 14.823], [0.84, 8.941, 5.103], [6.404, 7.945, 9.829], [9.811, 9.272, 11.077], [9.842, 8.06, 13.538], [9.932, 0.425, 11.171], [6.382, 10.398, 5.557], [2.355, 1.893, 7.818], [2.105, 5.972, 10.365], [3.29, 1.885, 10.039], [6.14, 3.693, 10.171], [8.192, 1.866, 5.763], [2.311, 1.014, 11.101], [2.261, 3.598, 5.834], [1.615, 6.98, 9.18], [8.988, 4.465, 5.608], [9.892, 5.44, 11.414], [6.784, 6.052, 16.09], [3.844, 2.421, 23.472], [9.584, 9.243, 18.914], [2.555, 4.174, 23.842], [2.843, 9.768, 16.337], [1.178, 4.173, 22.372], [0.056, 9.424, 22.075], [7.836, 5.916, 21.881], [7.83, 9.418, 21.881], [9.886, 4.316, 16.789], [3.84, 9.421, 23.472], [8.887, 3.907, 19.53], [5.309, 5.922, 22.074], [4.994, 7.671, 23.893], [9.589, 6.27, 19.112], [2.582, 9.422, 21.889], [2.948, 5.809, 15.854], [1.579, 5.935, 18.053], [0.062, 4.407, 18.542], [10.028, 7.586, 16.141], [7.8, 7.67, 23.833], [6.523, 0.622, 20.297], [1.728, 7.7, 20.134], [1.177, 7.674, 22.374], [1.484, 9.682, 17.916], [2.549, 0.672, 23.843], [2.521, 9.597, 19.827], [1.384, 4.227, 20.251], [3.846, 5.921, 23.47], [6.494, 4.272, 20.242], [6.429, 4.173, 22.367], [1.222, 0.635, 20.198], [10.241, 7.674, 23.897], [4.996, 4.172, 23.894], [2.552, 7.674, 23.845], [6.173, 2.314, 18.331], [8.779, 1.052, 19.204], [9.089, 9.421, 23.465], [2.586, 5.925, 21.888], [0.058, 2.424, 22.076], [5.305, 9.424, 22.077], [0.862, 2.467, 18.393], [9.091, 2.422, 23.465], [5.081, 0.57, 18.372], [3.406, 2.672, 15.784], [4.992, 0.673, 23.896], [2.561, 2.378, 19.617], [7.799, 0.674, 23.83], [10.239, 0.672, 23.894], [10.439, 0.641, 18.202], [6.586, 9.604, 18.174], [7.802, 4.175, 23.842], [3.386, 1.681, 17.726], [6.422, 0.673, 22.364], [7.832, 2.43, 21.881], [7.804, 9.554, 19.704], [0.061, 5.924, 22.081], [10.243, 4.171, 23.896], [3.047, 4.226, 17.006], [1.175, 0.673, 22.372], [9.09, 5.92, 23.467], [3.125, 4.4, 14.36], [6.806, 7.646, 16.019], [6.425, 7.673, 22.364], [4.774, 10.201, 16.436], [2.817, 5.786, 19.7], [5.229, 2.908, 15.961], [2.533, 0.917, 15.205], [2.584, 2.419, 21.89], [7.754, 5.8, 19.656], [5.306, 2.424, 22.076], [7.507, 2.465, 19.787], [3.8, 3.944, 19.589], [5.149, 4.22, 17.874], [2.284, 4.328, 10.075], [3.315, 7.789, 16.194], [0.612, 3.148, 14.53], [1.633, 3.858, 12.917], [4.414, 6.345, 18.713], [6.999, 7.656, 20.138], [0.502, 1.019, 14.495], [5.101, 5.752, 16.038], [7.002, 5.59, 17.708], [5.226, 7.935, 17.439], [0.261, 7.693, 18.121], [10.004, 0.702, 16.321], [7.448, 10.213, 15.384], [1.333, 9.167, 14.87], [9.746, 4.911, 14.903], [5.586, 5.831, 13.078], [3.814, 0.765, 20.02]]}, "structure_after_r2SCAN": {"cell_angstrom": [10.5, 10.5, 29.0], "elements": "O O O O O O O O Si O Si O O O Si O Si O O Si O Si O O Si Si Si O O O Si O O O Si O Si O O O Si O O O O O O O O Si Si Si Si O Si O O O O Si O O Si O Si O Si O O O Si Si Hf O O Hf Hf O O O O Hf O O O O O Hf O Hf O O O O Hf O O Hf O Hf O Hf O O O O O O Hf O O O O Hf Hf Hf O Hf O O Hf O O O Hf O Hf O O O Hf Hf O O Hf O Hf O O O Hf O Hf O Lu O O O Lu O O Lu O O Lu Lu O Rb O Lu Rb O", "tags": "001010101101101100101000000111100101010101101000101000101111001110101011212122221212212111121121211212122211222212112122112122122122112111121211111111111111111111", "positions_angstrom": [[5.346, 7.885, 5.422], [6.791, 5.822, 5.823], [6.503, 2.308, 9.531], [0.037, 2.566, 6.638], [3.64, 9.137, 18.492], [3.437, 4.273, 8.057], [9.577, 4.526, 12.581], [1.665, 0.792, 5.67], [3.555, 8.566, 11.055], [2.14, 1.925, 12.391], [1.586, 2.216, 6.432], [7.13, 4.858, 9.679], [8.941, 6.797, 11.168], [2.336, 8.826, 7.168], [7.376, 0.922, 9.436], [0.844, 0.858, 10.369], [7.77, 0.373, 6.271], [4.191, 5.452, 5.798], [4.924, 4.046, 10.998], [1.474, 7.513, 7.645], [6.474, 10.424, 10.345], [8.383, 5.905, 6.092], [7.542, 0.557, 7.866], [5.347, 9.317, 7.618], [9.937, 8.491, 5.882], [5.214, 8.133, 8.733], [2.143, 9.734, 5.807], [0.912, 5.828, 11.505], [4.985, 8.719, 11.848], [3.867, 8.554, 9.47], [9.102, 8.215, 11.942], [5.153, 6.782, 7.818], [8.458, 3.424, 7.957], [9.765, 0.718, 12.605], [2.932, 2.97, 8.872], [2.763, 9.945, 11.356], [5.375, 6.476, 6.221], [7.562, 8.741, 12.15], [8.534, 5.994, 7.717], [3.078, 6.983, 11.247], [9.028, 3.075, 6.459], [7.347, 5.234, 14.901], [9.731, 4.756, 9.856], [8.937, 9.77, 5.972], [1.029, 6.246, 14.562], [9.098, 7.178, 5.345], [3.725, 9.862, 5.366], [1.899, 6.135, 6.865], [8.809, 1.073, 10.113], [8.52, 4.809, 8.828], [6.396, 8.984, 11.082], [2.922, 4.879, 6.626], [5.168, 9.394, 5.99], [10.449, 7.977, 7.337], [0.231, 7.712, 14.698], [0.84, 8.941, 5.103], [6.411, 7.956, 9.8], [9.839, 9.236, 10.926], [9.794, 7.899, 13.341], [9.948, 0.379, 11.076], [6.382, 10.398, 5.557], [2.355, 1.893, 7.818], [2.065, 5.954, 10.362], [3.301, 1.872, 10.016], [6.13, 3.712, 10.145], [8.192, 1.866, 5.763], [2.303, 1.032, 11.088], [2.261, 3.598, 5.834], [1.593, 6.978, 9.172], [8.988, 4.465, 5.608], [9.822, 5.458, 11.338], [6.476, 5.986, 16.006], [3.434, 2.355, 23.332], [9.245, 9.145, 18.761], [2.145, 4.108, 23.702], [2.578, 9.69, 16.267], [0.769, 4.107, 22.232], [-0.353, 9.357, 21.936], [7.426, 5.85, 21.742], [7.421, 9.352, 21.741], [9.433, 4.147, 16.68], [3.431, 9.355, 23.333], [8.565, 3.838, 19.451], [4.9, 5.856, 21.934], [4.585, 7.605, 23.753], [9.274, 6.192, 18.954], [2.173, 9.355, 21.75], [2.671, 5.718, 15.911], [1.263, 5.821, 17.828], [-0.302, 4.302, 18.396], [9.761, 7.345, 15.933], [7.391, 7.604, 23.694], [6.154, 0.545, 20.16], [1.351, 7.612, 19.96], [0.768, 7.608, 22.234], [1.165, 9.6, 17.804], [2.14, 0.605, 23.704], [2.175, 9.529, 19.703], [1.001, 4.168, 20.103], [3.437, 5.855, 23.33], [6.137, 4.212, 20.071], [6.02, 4.106, 22.227], [0.849, 0.558, 20.062], [9.832, 7.608, 23.757], [4.587, 4.106, 23.755], [2.143, 7.608, 23.706], [5.856, 2.227, 18.234], [8.44, 0.961, 19.097], [8.68, 9.355, 23.325], [2.177, 5.859, 21.749], [-0.351, 2.357, 21.936], [4.896, 9.357, 21.937], [0.528, 2.382, 18.256], [8.681, 2.356, 23.326], [4.766, 0.492, 18.324], [3.209, 2.573, 15.713], [4.583, 0.606, 23.757], [2.214, 2.307, 19.5], [7.39, 0.608, 23.69], [9.83, 0.606, 23.754], [10.106, 0.547, 18.109], [6.295, 9.548, 18.049], [7.392, 4.108, 23.703], [3.084, 1.567, 17.645], [6.013, 0.607, 22.225], [7.423, 2.364, 21.742], [7.48, 9.489, 19.581], [-0.348, 5.858, 21.941], [9.834, 4.104, 23.756], [2.821, 4.072, 16.985], [0.766, 0.607, 22.232], [8.681, 5.854, 23.328], [2.895, 4.301, 14.376], [6.501, 7.58, 15.905], [6.015, 7.607, 22.224], [4.485, 10.12, 16.358], [2.437, 5.701, 19.578], [5.02, 2.799, 15.872], [2.262, 0.842, 15.122], [2.175, 2.353, 21.75], [7.449, 5.738, 19.555], [4.897, 2.357, 21.937], [7.186, 2.392, 19.67], [3.444, 3.872, 19.542], [4.876, 4.146, 17.869], [2.248, 4.326, 10.032], [3.04, 7.704, 16.162], [0.298, 3.095, 14.459], [1.417, 3.852, 12.954], [4.024, 6.252, 18.584], [6.633, 7.586, 19.97], [0.245, 0.97, 14.486], [4.813, 5.661, 15.974], [6.693, 5.55, 17.622], [4.958, 7.856, 17.4], [-0.05, 7.613, 17.968], [9.67, 0.584, 16.227], [7.073, 10.226, 15.32], [1.086, 9.068, 14.816], [9.449, 4.933, 14.861], [5.228, 5.712, 13.116], [3.447, 0.694, 19.948]]}, "run_times": ["melt and quench of 2 cells with the learned potential PET-MAD, 64 runs (162 atoms): 2,003 to 5,338 s each on 4 vCPUs (AMD EPYC, Intel Xeon).", "r²SCAN relaxation, 128 runs (162 atoms): 145 to 901 s each on 16 vCPUs (AMD EPYC, Intel Xeon).", "HSE06 single point, 4 runs (162 atoms): 586 to 920 s each on 16 vCPUs (AMD EPYC, Intel Xeon)."]}